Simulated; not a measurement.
{"formula": "Ba2Ti6O11N2", "space_group": "Cm", "property": "Seebeck coefficient against doping and temperature", "of": {"carriers": "holes"}, "method": {"name": "Boltzmann equation at a constant relaxation time, on HSE06's bands with spin–orbit coupling, as our own script fitted them to its levels and r²SCAN's", "program": "The DFT code and BoltzTraP2 26.3.1", "known_error": "In our only tests with gaps over 1 eV in r²SCAN, on three oxides and TiCoSb, whose gaps reach 2.2 eV, it fell short of all 14 measured coefficients, typically by a third. Our checks add no k-points between the lines that a note describes, so a value can occasionally be off by several times what they show, above all where many bands cross near an edge, as in a supercell."}, "notes": ["Each mass is that of one parabolic band with as many holes and the same conductivity or Seebeck coefficient.", "While one sign of carrier conducts, the coefficient depends on how the relaxation time changes with energy, and not on its length. The second set of values has scattering in proportion to the density of states, which in doped crystals missed measurements by more, nearly always falling short, and sometimes had the wrong sign.", "The highest power factor is sought among the dopings of 10¹⁷ to 10²¹ per cm³ that give the coefficient the carriers' own sign, and leave the Fermi level within 0.5 eV of the gap.", "Doping only moves the Fermi level in the static crystal's bands, which is crude at 10²¹ per cm³. Phonon drag and polarons are left out, and whether the crystal can be so doped or so heated isn't calculated.", "The remaining notes are on the crystal's structure and ground state.", "The gap in r²SCAN is typically 20 to 30% too narrow, by our tests."], "caution": "Some of these results are doubtful; see the notes after them.", "values": {"net_doping_per_cm3": [1e+18, 1e+19, 1e+20, 1e+21], "seebeck_coefficient_microvolt_per_K": {"300 K": [695, 496, 297, 91], "600 K": [732, 534, 334, 130], "900 K": [756, 557, 358, 156]}, "seebeck_coefficient_with_scattering_by_density_of_states_microvolt_per_K": {"300 K": [746, 548, 352, 157], "600 K": [764, 565, 365, 145], "900 K": [763, 564, 364, 149]}, "seebeck_coefficient_by_axis_microvolt_per_K": {"best conducting": {"300 K": [696, 498, 299, 92], "600 K": [733, 534, 335, 130], "900 K": [756, 557, 358, 156]}, "second": {"300 K": [642, 444, 243, null], "600 K": [null, null, null, null], "900 K": [null, null, null, null]}, "third": {"300 K": [null, null, null, null], "600 K": [null, null, null, null], "900 K": [null, null, null, null]}}, "conductivity_over_relaxation_time_1e18_per_ohm_m_s": {"300 K": [0.013, 0.13, 1.3, 11], "600 K": [0.011, 0.11, 1.1, 9.8], "900 K": [0.0098, 0.098, 0.97, 9.0]}, "conductivity_over_relaxation_time_by_axis_1e18_per_ohm_m_s": {"best conducting": {"300 K": [0.039, 0.39, 3.9, 33], "600 K": [0.032, 0.32, 3.2, 29], "900 K": [0.029, 0.29, 2.8, 26]}, "second": {"300 K": [0.0012, 0.012, 0.11, null], "600 K": [null, null, null, null], "900 K": [null, null, null, null]}, "third": {"300 K": [null, null, null, null], "600 K": [null, null, null, null], "900 K": [null, null, null, null]}}, "fermi_level_below_the_valence_band_top_eV": {"300 K": [-0.16, -0.1, -0.04, 0.04], "600 K": [-0.36, -0.24, -0.12, 0.03], "900 K": [-0.56, -0.38, -0.2, 0.01]}, "conductivity_mass_in_electron_masses": {"300 K": [2.1, 2.1, 2.1, 2.5], "600 K": [2.6, 2.6, 2.6, 2.9], "900 K": [2.9, 2.9, 2.9, 3.1]}, "seebeck_mass_in_electron_masses": {"300 K": [4.8, 4.7, 4.6, 3.2], "600 K": [3.2, 3.2, 3.1, 2.5], "900 K": [2.5, 2.5, 2.5, 2.2]}, "highest_power_factor_over_relaxation_time_1e10_W_per_m_K2_s": {"300 K": 15, "600 K": 19, "900 K": 23}, "doping_at_that_power_factor_per_cm3": {"300 K": 3e+20, "600 K": 5e+20, "900 K": 7e+20}, "seebeck_coefficient_at_that_power_factor_microvolt_per_K": {"300 K": 189, "600 K": 189, "900 K": 190}, "gap_of_these_bands_eV": 3.08}, "structure": {"cell": {"a": 15.221, "b": 3.918, "c": 9.153, "beta": 98.54}, "sites": [["Ba", "2a", 0, 0, 0], ["Ba", "2a", 0.1007, 0, 0.5428], ["Ti", "2a", 0.3035, 0, 0.9874], ["Ti", "2a", 0.3852, 0, 0.3248], ["Ti", "2a", 0.4328, 0, 0.6761], ["Ti", "2a", 0.6764, 0, 0.8675], ["Ti", "2a", 0.7252, 0, 0.1939], ["Ti", "2a", 0.7892, 0, 0.532], ["O", "2a", 0.2544, 0, 0.1976], ["O", "2a", 0.3127, 0, 0.5251], ["O", "2a", 0.3874, 0, 0.8526], ["O", "2a", 0.427, 0, 0.1545], ["O", "2a", 0.4799, 0, 0.4708], ["O", "2a", 0.5491, 0, 0.7625], ["O", "2a", 0.6231, 0, 0.0645], ["O", "2a", 0.687, 0, 0.3836], ["O", "2a", 0.7191, 0, 0.6717], ["O", "2a", 0.8534, 0, 0.3375], ["O", "2a", 0.9146, 0, 0.6504], ["N", "2a", 0.19, 0, 0.8693], ["N", "2a", 0.79, 0, 0.0114]], "relaxed_in": "r²SCAN", "starting_structure": "a calculated one from the Materials Project"}, "ground_state": {"method": "r²SCAN", "program": "dft", "energy_above_hull_meV_per_atom": 17, "magnetic_order": "none"}, "notes_on_the_results": {"notes": ["The bands are r²SCAN's, corrected by a fit to HSE06's own levels at 36 k-points. Near the edges the fit misses a point that is left out of it by about 3 meV, on average.", "The bands have a gap of 3.08 eV, against a gap of 2.19 eV in r²SCAN with spin–orbit coupling.", "Within 0.3 eV of their top, the valence bands have maxima at a point near k = (0.02, 0.08, −0.5) (2 valleys, in one spin–orbit branch), at a point near k = (0.97, 0.07, −0.5) (2 valleys, in one spin–orbit branch, 0.01 eV lower) and at the zone-boundary point k = (1, 0, −0.5) (one valley, 0.14 eV lower). Here k is in the reciprocal axes of the conventional cell. Valleys with a barrier of under 15 meV between them count as one. Where the coupling parts the spins, a valley that is named for a point may lie beside it. Where two bands cross, the interpolation can make the crossing look like a valley.", "The sums count the calculated bands' states within 1.2 eV of the band edges, with BoltzTraP2's limit on the Fermi function's argument (fd._FD_XMAX) set to 60. For the second set, our script finds the mean squared velocity at each energy in bins of 0.005 meV, on up to eight randomly shifted k-meshes.", "BoltzTraP2 interpolated the bands from 782 k-points that symmetry leaves distinct, and misses further points near the edges by about 1 meV. The crystal's lattice planes lie up to 9.1 Å apart, so each k-point near a band edge was put on a line of 12 across the zone, at right angles to those planes. As a check, the sums were repeated with lines of half as many, and with a Fourier series that is smoother from one line to the next, each time with other random shifts. That changes the given tables of Seebeck coefficients and conductivities by 1% or less, with a coefficient's size taken as at least 86 μV/K and at most 500. The values along an axis are null wherever it conducts under 2% as well as the best, since the fit's errors of a few meV can exceed the bands' own dispersion along it.", "The values without an axis are for grains of all orientations side by side. In so low a symmetry the axes are the conductivity's principal ones, which are found anew at each doping and temperature. It can conduct under 5% as well along the second and along the third as it does at best, so the coefficient there is of little use."]}, "run_times": {"this_property": ["r²SCAN+SOC single point with band energies, 8 runs (21 atoms, 36 k-points): from 15 s (bands at 9 k-points) to 71 s (bands at 74 k-points) on 16 vCPUs, summing to 6.0 min.", "Gaussian-process model of a hybrid's correction to the bands, 3 runs: 3 to 5 s each on 4 vCPUs (Intel Xeon), summing to 11 s.", "HSE06+SOC single point with band energies, 3 runs (21 atoms, 15 k-points, light settings): from 2.9 min (bands at 9 k-points) to 4.6 min (bands at 12 k-points) on 16 vCPUs, summing to 11 min.", "r²SCAN+SOC single point with band energies, 6 runs (21 atoms, 36 k-points): from 78 s to 3.2 min (both of those: bands at 75 k-points) on 16 vCPUs (Intel Xeon), summing to 12 min.", "BoltzTraP2, band interpolation and Boltzmann transport, 3 runs (21 atoms, 26 bands): from 23 s (584 irreducible k-points) to 40 s (782 irreducible k-points) on 4 vCPUs (AMD EPYC), summing to 91 s.", "BoltzTraP2, band interpolation and search for valleys (21 atoms, 26 bands, 339 irreducible k-points): 3 s on 4 vCPUs (AMD EPYC).", "Together these used 7.8 vCPU-hours."]}}